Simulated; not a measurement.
{"material": "amorphous La₂₂Ta₂₂Te₅₆ oxide", "family": "optical oxide films and glasses", "design": {"base": "Te", "second": "Ta", "second_percent": 22, "third": "La", "third_percent": 22, "fourth": null, "fourth_percent": 0}, "nominal_atomic_percent": {"La": 7.33, "O": 66.67, "Ta": 7.33, "Te": 18.67}, "method": "One cell of this glass, which learned potentials quenched from the melt and DFT then relaxed. One cell's values scatter about the glass's. Springs kept the hot anions from pairing. So fast a quench leaves more disorder than a real glass has, and the composition may really crystallise or unmix. VASP then calculated the cells in r²SCAN+rVV10 at one k-point, without spin. A cell counts as relaxed if no force is over 0.15 eV/Å. A learned potential proposes how the ions follow a strain or a field, and directions in which it slides are pinned. That can leave one cell's modulus a fifth too high. The moduli are Voigt's averages, an upper bound. Neighbours are counted within 1.32 times the cation's usual distance to its three nearest anions, and their means are over the cations. The mean bond length averages each kind of bond's median. The formation energy is from the elements' crystals and molecules, whose runs had their own cutoff and k-meshes, with no correction. The electrons' responses are plain r²SCAN's. The spectrum is of independent electrons on a finer mesh, with the empty bands raised by HSE06's shift. Tauc's line is fitted where α is 30,000 to 200,000 per cm, and no gap is given where it ends well below the cells' lowest transitions. The index is at 633 nm, from ε∞ in a finite field, with that spectrum's dispersion.", "check_against_measurements": {"summary": "Against measurements on dense films and bulk glasses of oxides and oxynitrides, this method's mean error, and its root-mean-square error in a change, were: density 1% low and 5% (45 cases); Young's modulus 18% low and 21% (29 cases); index 1% high and 3% (34 cases); dielectric constant κ 3% low and 37% (76 cases); Tauc gap 13% low and 23% (31 cases, and 1 with no value). Over amorphous materials of all sorts, they were 1% high and 2% for 50 bond lengths, and 1% high and 13% for 53 coordination numbers. No formation energy or thermal conductivity was compared.", "properties": {"density": {"bar": "met", "least_change_taken_as_resolved": "12%"}, "Young's modulus": {"bar": "missed, with an error in a change of 21% (23% among films), against a bar of 11% and 64% for predicting no change", "least_change_taken_as_resolved": "26%"}, "refractive index": {"bar": "missed, with an error in a change of 4.1% among films, against a bar of 3.5% and 19% for predicting no change", "least_change_taken_as_resolved": "7%"}, "dielectric constant κ": {"bar": "missed, with an error in a change of 37% (45% among films), against a bar of 15% and 90% for predicting no change", "least_change_taken_as_resolved": "57%"}, "Tauc gap": {"bar": "missed, with an error in a change of 23%, against a bar of 9% and 39% for predicting no change", "least_change_taken_as_resolved": "26%"}, "mean bond length": {"bar": "missed, with an error in a change of 2.7% among films, against a bar of 2% and 22% for predicting no change", "least_change_taken_as_resolved": "4%"}, "mean coordination number": {"bar": "missed, with an error in a change of 13% (15% among films), against a bar of 10% and 69% for predicting no change", "least_change_taken_as_resolved": "17%"}}}, "atoms_in_the_cell": {"La": 7, "O": 66, "Ta": 7, "Te": 19}, "density_g_per_cm3": 6.064, "youngs_modulus_gpa": 44.154, "mean_coordination": 4.909, "mean_bond_length_angstrom": 2.119, "formation_energy_ev_per_atom": -2.123, "static_dielectric_constant": 18.132, "refractive_index": 2.086, "tauc_gap_ev": 4.173, "bulk_modulus_gpa": 39.351, "shear_modulus_gpa": 16.814, "electronic_dielectric_constant": 4.147, "hse06_gap_between_levels_at_gamma_ev": 4.103, "failures": [], "structure_from_the_learned_potential": {"cubic_cell_side_angstrom": 11.489, "positions_angstrom": {"La": [[6.491, 8.902, 0.701], [8.82, 6.824, 3.276], [3.423, 9.703, 6.647], [5.24, 0.363, 3.987], [9.559, 11.174, 10.961], [9.321, 1.757, 7.316], [5.014, 6.333, 8.318]], "O": [[4.964, 2.9, 5.79], [8.391, 10.235, 1.53], [2.143, 3.597, 9.612], [5.646, 8.549, 7.49], [3.219, 5.064, 7.478], [10.963, 11.472, 8.443], [7.502, 0.203, 3.882], [0.325, 0.286, 0.016], [9.657, 2.353, 9.577], [0.403, 5.447, 7.947], [4.389, 0.297, 6.258], [1.56, 3.927, 5.773], [3.841, 1.776, 11.332], [6.291, 7.592, 3.286], [2.254, 5.539, 3.613], [8.441, 1.603, 0.364], [0.817, 9.834, 5.022], [4.993, 4.792, 3.532], [3.354, 3.973, 0.834], [10.415, 0.363, 5.667], [8.838, 9.143, 4.109], [9.365, 5.66, 7.935], [6.769, 6.155, 6.798], [10.09, 3.042, 2.465], [0.229, 2.494, 7.784], [4.096, 8.375, 11.349], [8.533, 4.39, 11.072], [8.076, 9.158, 10.381], [3.462, 8.132, 8.585], [11.049, 9.223, 0.057], [1.483, 7.51, 0.373], [3.331, 7.741, 5.026], [3.803, 5.657, 10.231], [0.18, 5.086, 0.95], [5.472, 9.48, 5.152], [7.32, 4.577, 2.051], [2.862, 0.541, 2.248], [10.821, 5.321, 3.691], [3.382, 7.809, 2.456], [1.208, 8.822, 7.499], [7.704, 3.512, 7.331], [5.099, 2.217, 2.381], [6.938, 6.614, 9.932], [9.725, 3.565, 5.608], [0.578, 10.338, 2.481], [2.923, 2.938, 3.753], [6.434, 1.186, 7.774], [4.061, 0.192, 8.894], [7.627, 4.983, 4.546], [5.817, 4.173, 11.088], [5.254, 9.97, 2.442], [1.723, 9.936, 9.893], [10.826, 7.503, 2.22], [3.186, 10.328, 4.177], [7.472, 10.463, 6.662], [8.385, 8.305, 7.862], [9.521, 6.51, 5.62], [8.19, 6.938, 0.845], [5.556, 6.552, 0.933], [4.785, 3.109, 8.882], [1.21, 2.605, 1.711], [1.438, 11.407, 6.897], [2.695, 2.171, 7.472], [8.365, 0.072, 8.988], [5.892, 11.093, 10.97], [0.828, 6.709, 5.73]], "Ta": [[7.023, 5.44, 0.362], [3.902, 3.775, 10.45], [8.203, 5.021, 6.461], [3.277, 2.41, 1.915], [4.616, 1.894, 7.298], [1.695, 4.066, 7.736], [4.788, 8.551, 3.573]], "Te": [[1.18, 10.178, 0.514], [10.793, 6.793, 7.037], [1.705, 8.185, 9.203], [9.025, 10.805, 3.24], [7.985, 2.667, 10.38], [11.187, 10.384, 6.57], [6.714, 10.914, 8.432], [11.055, 3.595, 4.22], [6.511, 3.718, 3.549], [3.577, 6.789, 0.713], [11.145, 7.012, 0.483], [3.32, 4.427, 4.877], [11.159, 3.245, 0.875], [4.061, 11.419, 10.767], [7.053, 8.596, 6.224], [1.2, 1.013, 8.499], [1.597, 11.295, 3.778], [8.58, 7.517, 9.572], [1.661, 7.3, 4.108]]}}, "structure_relaxed_by_dft": {"cubic_cell_side_angstrom": 11.613, "positions_angstrom": {"La": [[6.362, 9.046, 0.814], [8.729, 7.297, 3.287], [3.5, 9.747, 6.909], [5.207, 0.383, 4.198], [9.718, 11.114, 11.218], [9.508, 2.275, 7.096], [5.074, 6.446, 8.63]], "O": [[4.705, 2.812, 5.873], [8.403, 10.377, 1.653], [2.226, 3.588, 9.867], [5.748, 8.698, 7.791], [3.389, 5.026, 7.845], [10.934, 0.085, 8.553], [7.487, 0.321, 3.922], [0.383, 0.012, 11.57], [9.374, 2.906, 9.275], [0.505, 5.411, 8.002], [4.496, 0.199, 6.515], [1.842, 3.855, 5.985], [4.031, 1.834, 11.53], [6.311, 7.765, 3.237], [2.398, 5.719, 3.799], [9.278, 1.73, 0.194], [0.52, 10.176, 4.966], [5.064, 4.774, 3.689], [3.752, 4.02, 0.917], [10.373, 0.464, 5.825], [8.936, 9.504, 4.245], [9.55, 5.112, 7.404], [6.65, 6.204, 6.862], [10.695, 2.976, 2.381], [0.262, 2.547, 8.009], [4.061, 8.448, 11.604], [8.602, 4.479, 11.273], [8.101, 9.312, 10.561], [3.336, 8.085, 8.768], [11.116, 9.097, 0.404], [1.486, 7.277, 11.543], [3.661, 7.821, 5.27], [3.608, 5.796, 10.548], [0.714, 4.913, 1.037], [5.648, 9.631, 5.342], [6.996, 4.336, 1.755], [3.213, 0.62, 2.545], [10.263, 5.594, 2.899], [3.234, 8.131, 2.796], [1.247, 8.721, 7.3], [7.576, 3.464, 6.401], [5.291, 2.286, 2.606], [7.099, 6.765, 10.073], [9.884, 3.764, 5.054], [0.866, 10.485, 2.45], [2.93, 3.187, 3.728], [6.52, 1.286, 7.868], [4.086, 0.145, 9.094], [7.586, 5.325, 4.203], [5.838, 4.61, 10.677], [5.207, 10.124, 2.627], [1.375, 9.75, 9.884], [0.588, 7.436, 2.519], [3.127, 10.441, 4.489], [7.718, 10.555, 7.079], [8.553, 8.141, 8.081], [9.229, 6.813, 5.576], [8.124, 7.063, 0.86], [5.528, 6.608, 0.881], [4.801, 2.899, 9.112], [1.547, 2.356, 1.405], [1.34, 11.487, 7.055], [2.678, 2.061, 7.727], [8.355, 0.328, 9.462], [5.746, 11.149, 11.28], [0.102, 5.964, 5.343]], "Ta": [[7.032, 5.552, 0.273], [3.973, 3.773, 10.605], [8.018, 5.214, 6.09], [3.437, 2.478, 2.044], [4.568, 1.842, 7.477], [1.8, 4.046, 7.898], [4.865, 8.713, 3.819]], "Te": [[1.179, 9.999, 0.453], [10.775, 6.497, 6.878], [1.48, 8.05, 9.054], [9.036, 11.117, 3.312], [8.171, 2.706, 10.635], [11.189, 10.598, 6.619], [6.828, 11.246, 8.697], [11.24, 4.364, 3.936], [6.581, 3.716, 3.473], [3.548, 6.761, 0.63], [11.569, 6.735, 0.914], [3.49, 4.481, 5.047], [11.597, 3.122, 0.755], [3.978, 11.604, 10.96], [7.176, 8.758, 6.571], [1.059, 0.952, 8.671], [1.627, 11.442, 3.865], [8.724, 7.685, 9.899], [1.969, 7.523, 4.124]]}}, "run_times": ["melt and quench on the learned potential PET-MAD-S 1.6 (with VASP's single points, to correct its pressure), 6 runs (96 to 102 atoms): 7,260 to 7,809 s each on 4 vCPUs (AMD EPYC).", "r²SCAN+rVV10 relaxation in VASP, 6 runs (96 to 102 atoms): 944 to 4,084 s each on 16 vCPUs (AMD EPYC, Intel Xeon).", "r²SCAN response to a field in VASP, 4 runs (96 to 102 atoms): 1,456 to 4,904 s each on 16 vCPUs (AMD EPYC, Intel Xeon).", "r²SCAN response to a field in VASP (again, by damped steps, as the Born charges had missed their sum rule) (99 atoms): 7,509 s on 16 vCPUs (AMD EPYC).", "r²SCAN+rVV10 force constants in VASP, 4 runs (96 to 102 atoms): 631 to 1,567 s each on 16 vCPUs (AMD EPYC, Intel Xeon).", "r²SCAN+rVV10 elastic constants in VASP, 6 runs (96 to 102 atoms): 1,095 to 1,727 s each on 16 vCPUs (AMD EPYC, Intel Xeon).", "HSE06 levels in VASP, 4 runs (96 to 102 atoms): 346 to 447 s each on 16 vCPUs (AMD EPYC, Intel Xeon).", "r²SCAN optical spectrum in VASP, 4 runs (96 to 102 atoms): 645 to 1,144 s each on 16 vCPUs (AMD EPYC, Intel Xeon)."]}